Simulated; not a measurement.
{"formula": "LiNbO3", "space_group": "R-3", "property": "electronic permittivity and Born charges", "method": {"name": "HSE06 perturbation theory, with the ions held, on the structure from r²SCAN", "program": "dft", "known_error": "In our tests of HSE06 on 19 crystals without moments, the electronic permittivity was typically 2% from the measured one, and at worst 35% too low."}, "notes": ["The indices and the reflectance, at normal incidence, hold well below the gap and above the vibrations, and the polarisability is by Clausius and Mossotti's relation. A single permittivity is a mean over directions, and the single index and the reflectance follow from the mean electronic permittivity. The principal indices are listed lowest first, and the birefringence is their spread.", "Tensors have x along a and y in the plane of a and b, and a Born tensor is that of the atom at its site's listed position, with a row for each direction of the field.", "The structure's stability wasn't tested in HSE06.", "The remaining notes are on the crystal's structure and ground state.", "A real form can lie above another if it is made at high pressure or temperature. DFT can also misrank two forms, as r²SCAN puts rutile above anatase, and hcp Co above bcc.", "In a wide-gap oxide of Ti, V, Nb, Ta, Mo or W, the gap in r²SCAN is typically 0 to 15% below the measured edge of absorption, by our tests."], "values": {"electronic_permittivity": 3.95, "refractive_index": 1.99, "principal_refractive_indices": [1.746, 2.099, 2.099], "birefringence": 0.353, "reflectance_below_the_gap": 0.109, "electronic_polarisability_Å3_per_formula_unit": 6.6, "electronic_permittivity_tensor": [[4.41, 0, 0], [0, 4.41, 0], [0, 0, 3.05]], "born_charges_e": [{"site": "Li", "mean": 1.32, "tensor": [[1.24, 0.01, 0], [-0.01, 1.24, 0], [0, 0, 1.49]]}, {"site": "Nb", "mean": 5.5, "tensor": [[6.68, 0.13, 0], [-0.13, 6.68, 0], [0, 0, 3.14]]}, {"site": "O", "mean": -2.27, "tensor": [[-1.38, -0.39, -0.36], [-0.3, -3.89, -0.06], [-0.39, -0.1, -1.54]]}]}, "measured": ["Measured on LiNbO3 (R3c): electronic permittivity 4.5 (single crystal, at 1060 nm, square of refractive index at 1.06 um).", "Measured on LiNbO3 (R3c): refractive index 2.2 (at 1550 nm).", "Measured on LiNbO3 (R3c): refractive index 2.3 (at 515 nm).", "Measured on LiNbO3 (R3c): refractive index 2.29 (at 600 nm).", "Measured on LiNbO3 (R3c): size of the birefringence 0.09 (single crystal, at 589 nm).", "Measured on LiNbO3 (R3c): size of the birefringence 0.0919 (single crystal, at 600 nm)."], "structure": {"cell": {"a": 5.209, "c": 14.219}, "sites": [["Li", "6c", 0, 0, 0.1433], ["Nb", "6c", 0, 0, 0.3562], ["O", "18f", 0.029, 0.3173, 0.2556]], "relaxed_in": "r²SCAN", "starting_structure": "a measured one from the Crystallography Open Database"}, "ground_state": {"method": "r²SCAN", "program": "dft", "energy_above_hull_meV_per_atom": 31, "magnetic_order": "none"}, "notes_on_the_results": {"notes": ["The remaining notes are on the crystal's structure and ground state.", "The crystal lies 31 meV per atom above another structure of this formula, a measured one (COD 2101175) in space group R3c."]}, "run_times": {"this_property": ["HSE06 single point (10 atoms, 25 k-points): 12 s on 16 vCPUs (AMD EPYC).", "HSE06 DFPT permittivity and Born charges with their ground state (10 atoms, 25 k-points, 72-point k-mesh for the field's response in a reduced basis, 3×3×3 k-mesh for the exact exchange in that response): 6.2 min on 32 vCPUs (AMD EPYC).", "Together these used 3.3 vCPU-hours."]}}